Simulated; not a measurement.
{"formula": "AgCr5S8", "space_group": "P2_1/m", "property": "magnetic ground state among collinear orders", "method": {"name": "r²SCAN", "program": "dft", "known_error": "On insulators without a U in our tests, it told rightly whether a magnet has a net moment or is an antiferromagnet in 124 of 135, missed measured ordered moments by 0.4 μB on average, and gave an order to 9 of 22 that really have none. Its competing phases and elements may have used any of our builds. Put on one zero, their energies agreed within 0.13 meV per atom in nine of ten, but about one magnetic run in fifty ended in another state."}, "notes": ["The moments are spins alone, and a site's is that within a sphere whose radius is about 0.4 of its atom's shortest bond.", "A label such as Cr1 counts that element's sites, in the structure's order."], "caution": "Some of these results are doubtful; see the notes after them.", "values": {"magnetic_order": "antiferromagnetic", "kind_of_order_is_decided_in_this_method": false, "net_moment_μB_per_formula_unit": 0.0, "site_moments_μB": {"Cr1": [2.66, -2.66], "Cr2": [2.68, -2.68], "Cr3": [2.65, -2.65], "Cr4": [2.62, -2.62], "S5": [0.06, -0.06]}, "list_of_orders": [{"order": "spins opposed in half of the Cr1–Cr4 pairs at 2.99 Å, none of the Cr2–Cr4 pairs at 3.37 Å, half of the Cr1–Cr2 pairs at 4.48 Å, half of the Cr1–Cr3 pairs at 4.49 Å, half of the Cr1–Cr4 pairs at 4.57 Å and all of the Cr4–Cr4 pairs at 6.65 Å", "energy_meV_per_magnetic_atom": -7.0}, {"order": "spins opposed in all of the Cr1–Cr4 pairs at 2.99 Å, none of the Cr2–Cr4 pairs at 3.37 Å, all of the Cr1–Cr2 pairs at 4.48 Å, all of the Cr1–Cr3 pairs at 4.49 Å, all of the Cr1–Cr4 pairs at 4.57 Å and all of the Cr4–Cr4 pairs at 6.65 Å", "energy_meV_per_magnetic_atom": -7.0}, {"order": "spins opposed in all of the Cr1–Cr4 pairs at 2.99 Å, none of the Cr2–Cr4 pairs at 3.37 Å, all of the Cr1–Cr2 pairs at 4.48 Å, all of the Cr1–Cr3 pairs at 4.49 Å, all of the Cr1–Cr4 pairs at 4.57 Å and none of the Cr4–Cr4 pairs at 6.65 Å", "energy_meV_per_magnetic_atom": -5.9}, {"order": "the ground state's order (spins opposed in all of the Cr1–Cr4 pairs at 2.99 Å, all of the Cr2–Cr4 pairs at 3.37 Å, all of the Cr1–Cr2 pairs at 4.48 Å, all of the Cr1–Cr3 pairs at 4.49 Å, all of the Cr1–Cr4 pairs at 4.57 Å and none of the Cr4–Cr4 pairs at 6.65 Å)", "energy_meV_per_magnetic_atom": -2.6}, {"order": "parallel spins", "energy_meV_per_magnetic_atom": 0}]}, "structure": {"cell": {"a": 5.951, "b": 6.94, "c": 12.467, "beta": 97.01}, "sites": [["Ag", "2e", 0.3515, 0.25, 0.5308], ["Cr", "2a", 0, 0, 0], ["Cr", "2e", 0.4584, 0.25, 0.7799], ["Cr", "2e", 0.5441, 0.25, 0.2221], ["Cr", "4f", 0.0788, 0.502, 0.2346], ["S", "2e", 0.1291, 0.25, 0.8859], ["S", "2e", 0.2587, 0.25, 0.3374], ["S", "2e", 0.7428, 0.25, 0.6597], ["S", "2e", 0.8708, 0.25, 0.115], ["S", "4f", 0.2512, -0.0006, 0.6764], ["S", "4f", 0.3582, 0.0008, 0.1116]], "relaxed_in": "r²SCAN", "starting_structure": "a calculated one from the Materials Project"}, "ground_state": {"method": "r²SCAN", "program": "dft", "energy_above_hull_meV_per_atom": 22}, "notes_on_the_results": {"notes": ["By their coarse meshes of k-points, the list's energies can be several meV off.", "The magnetic order is undecided, since the lowest states are too close to rank with confidence. One of them has a net moment of 9.0 μB per formula unit, and the values are for another. Spins are opposed in all of the Cr1–Cr4 pairs at 2.90 Å and in all of the Cr2–Cr4 pairs at 3.27 Å. The spins form alternating (1 0 −2) layers, 1.0 to 1.8 Å apart.", "This is the lowest state found from 72 collinear starts. The list's distances and energies, per Cr, are from rougher runs with fewer k-points, on the structure relaxed from parallel spins. With the two compared states relaxed and with the full k-points, this state lies 19.3 meV per Cr below parallel spins. The order that is lowest in the list has no final run to set against this one, so the pattern of the opposed spins is in doubt. The list leaves out further states, from −5.1 up.", "This order ends lower than in the list, after a relaxation that strains the crystal by up to 1.2% and shifts atoms by up to 0.10 Å.", "Without a U, the gap in r²SCAN of a compound with moments on an open d shell can be several times too narrow."]}}